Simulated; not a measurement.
{"material": "Au₃In on ZnO(10-10)", "family": "contacts to zinc oxide and gallium oxide", "design": {"semiconductor": "ZnO", "face": "(10-10)", "contact": "Au3In"}, "name": "Au₃In on ZnO(10-10)", "semiconductor": "ZnO", "semiconductor_face": "(10-10)", "contact": "Au3In", "contact_structure": "relaxed from COD 1510500", "contact_space_group": "Pmmn", "spin": "none, so any magnetic order is left out", "terminating_element": null, "segregated_element": null, "method": "Periodic cells of alternating semiconductor and contact, each with two interfaces and its own orientation of the contact, which takes the strain. The learned potential PET-MAD chose each cell's endings and arrangement. Our DFT code then relaxed all but the semiconductor's middle in r²SCAN (PAW, 480 eV). A barrier joins r²SCAN's Fermi level to the bulk's HSE06 band edges through the electrostatic potential in that middle, with spin–orbit coupling in the valence edge. It and the interface energy are means of the cell's two interfaces. The interface energy is against the bulk semiconductor and the strained contact, whose strain energy is the learned potential's, at the chemical potentials given, which are in the middle of any range that is left free, and against the pure element for any added atoms. That with no reservoir has each cell at the potentials that favour it least, of those that the two crystals allow. A relaxation has settled once its forces are under 0.12 eV/Å and the next step promises under 0.03 eV, or once they are under 0.35 eV/Å and two steps have gained under 0.03 eV.", "check_against_measurements": {"summary": "This method failed its comparison with measurements on such contacts. Against published electron barriers of 28 contacts on ZnO and β-Ga₂O₃, it was 0.57 eV off (root mean square), and 0.28 eV too low on average. The difference between two contacts was 0.75 eV off, which is worse than the 0.25 eV of predicting none, as it makes barriers vary with the metal far more than measured ones do. Compounds and interface energies are unchecked. That comparison came before the search was made to favour stoichiometric faces, and a rerun of most of its cases was still worse than predicting none. The calculated gaps of ZnO and β-Ga₂O₃ are only 2.50 and 4.19 eV, against a measured 3.35 (as quoted in Allen's thesis, University of Canterbury, 2008) and 4.88 (as quoted by Mock et al., Physical Review B 96, 245205, 2017), so hole barriers are probably too low. So these values are this method's, and aren't known to be a real contact's.", "properties": {}}, "notes": ["with one cell, the barrier is that of the arrangement found, and another search could give a different one", "every interface is clean and at 0 K; the search lets the outer 3 to 4 Å of each crystal mix, which for a reactive metal can take up most or all of the contact, as that may be only 11 Å thick", "the search is short and can miss the lowest arrangement, and the barriers have no image lowering or band bending", "the k-mesh is shifted to leave out the zone's centre, so states at a band's very edge aren't sampled; a negative barrier means that the Fermi level lies in the band, and its size is rough", "VASP supplied the band edges' small steps from the k-mesh to the true extrema, and the spin–orbit shift", "in choosing the cells, any more or less O than a stoichiometric face has was priced at whichever end of the semiconductor's range of chemical potentials favours it least"], "caution": "Some of these results are doubtful; see the notes after them.", "electron_barrier_eV": -0.0, "hole_barrier_eV": 2.5, "hse06_band_gap_eV": 2.5, "interface_energy_J_per_m2": 0.55, "interface_energy_with_no_reservoir_J_per_m2": 0.72, "values_are": "means over the cells", "cells_without_a_result": 0, "barrier_standard_error_eV": 0.27, "barrier_standard_error_is": "from the 0.27 eV by which such a contact's cells usually scatter", "chemical_potentials_against_the_elements_eV": {"Zn": -1.64, "O": -1.64, "Au": -0.1, "In": -0.29}, "cells": [{"contact_face": "(010)", "contact_strains_percent": [2.7, 1.3], "area_angstrom2": 50.8, "formula": "Au31In14O48Zn48", "electron_barrier_eV": -0.0, "hole_barrier_eV": 2.5, "interface_energy_J_per_m2": 0.55, "k_mesh": [6, 4, 1], "largest_force_eV_per_angstrom": 0.075, "relaxation_settled": true, "thickest_mixed_layer_angstrom": 0.0, "contact_atoms": 45, "contact_atoms_over_3.6_angstrom_from_the_semiconductors": 33, "structure_from_the_learned_potential": {"lattice_angstrom": [[0.0, 5.226, 0.0], [-9.716, 0.0, 0.0], [-3.469, -1.278, 40.028]], "species": ["In", "Au", "In", "Au", "Au", "Au", "Au", "Au", "Au", "In", "In", "In", "Zn", "O", "Zn", "Zn", "O", "O", "O", "O", "O", "Zn", "Zn", "Zn", "Zn", "O", "Zn", "O", "Zn", "O", "O", "O", "O", "Zn", "Zn", "Zn", "Zn", "O", "Zn", "O", "Zn", "O", "Zn", "O", "Zn", "O", "Zn", "O", "Zn", "O", "Zn", "O", "Zn", "O", "Zn", "O", "Zn", "O", "Zn", "O", "Zn", "O", "Zn", "O", "Zn", "O", "Zn", "O", "Zn", "O", "Zn", "O", "Zn", "O", "Zn", "O", "Zn", "O", "Zn", "O", "Zn", "O", "Zn", "O", "Zn", "Zn", "Zn", "O", "O", "O", "O", "Zn", "O", "Zn", "Zn", "O", "Zn", "Zn", "O", "Zn", "O", "O", "O", "O", "Zn", "Zn", "O", "Zn", "In", "In", "In", "Au", "Au", "Au", "Au", "Au", "Au", "In", "In", "Au", "Au", "Au", "Au", "Au", "Au", "In", "In", "Au", "Au", "Au", "Au", "Au", "Au", "In", "In", "Au", "Au", "Au", "Au", "Au", "Au"], "cartesian_positions_angstrom": [[-6.536, 1.072, -15.504], [-9.02, 4.803, -15.435], [-2.266, 0.683, -15.318], [-3.462, 3.44, -14.452], [-0.035, 2.265, -14.526], [-6.3, 3.677, -14.346], [-7.075, 0.574, -12.659], [-0.17, 0.145, -12.594], [-3.009, 0.348, -12.551], [-4.924, 2.276, -12.351], [-1.675, 2.9, -12.366], [-8.165, 3.081, -12.35], [-4.823, 5.202, -10.424], [-4.874, 3.217, -10.367], [-1.608, 5.229, -10.269], [-8.103, 0.057, -10.267], [-1.644, 3.203, -10.223], [-8.114, 3.263, -10.2], [-6.419, 0.612, -9.381], [-3.255, 0.598, -9.336], [-9.717, 0.63, -9.303], [-6.463, 2.597, -9.335], [-3.288, 2.577, -9.322], [-0.016, 2.604, -9.281], [-6.461, 5.216, -7.481], [-6.47, 3.233, -7.492], [-3.248, 5.207, -7.45], [-3.253, 3.227, -7.485], [-9.715, 5.215, -7.416], [-9.722, 3.239, -7.444], [-8.075, 0.63, -6.55], [-1.631, 0.627, -6.535], [-4.862, 0.627, -6.537], [-8.086, 2.613, -6.528], [-1.637, 2.608, -6.523], [-4.865, 2.606, -6.521], [-4.859, 0.004, -4.654], [-4.859, 3.25, -4.676], [-1.622, 0.002, -4.651], [-1.622, 3.249, -4.674], [-8.094, 0.007, -4.661], [-8.095, 3.251, -4.677], [-6.478, 2.62, -3.74], [-6.478, 0.64, -3.74], [-3.239, 2.62, -3.74], [-3.239, 0.64, -3.74], [0.0, 2.62, -3.74], [0.0, 0.64, -3.74], [-3.239, 0.008, -1.87], [-3.239, 3.253, -1.87], [0.0, 0.008, -1.87], [0.0, 3.253, -1.87], [-6.478, 0.008, -1.87], [-6.478, 3.253, -1.87], [-4.858, 2.62, -0.935], [-4.858, 0.64, -0.935], [-1.619, 2.62, -0.935], [-1.619, 0.64, -0.935], [-8.097, 2.62, -0.935], [-8.097, 0.64, -0.935], [-1.619, 0.008, 0.935], [-1.619, 3.253, 0.935], [-8.097, 0.008, 0.935], [-8.097, 3.253, 0.935], [-4.858, 0.008, 0.935], [-4.858, 3.253, 0.935], [-3.239, 2.62, 1.87], [-3.239, 0.64, 1.87], [0.0, 2.62, 1.87], [0.0, 0.64, 1.87], [-6.478, 2.62, 1.87], [-6.478, 0.64, 1.87], [0.0, 0.008, 3.74], [0.0, 3.253, 3.74], [-6.478, 0.008, 3.74], [-6.478, 3.253, 3.74], [-3.239, 0.008, 3.74], [-3.239, 3.253, 3.74], [-1.621, 2.619, 4.655], [-1.624, 0.64, 4.671], [-8.094, 2.625, 4.666], [-8.095, 0.644, 4.67], [-4.858, 2.62, 4.657], [-4.858, 0.64, 4.672], [-4.855, 5.225, 6.516], [-1.648, 5.228, 6.519], [-8.082, 5.238, 6.521], [-1.634, 3.248, 6.538], [-4.852, 3.247, 6.54], [-8.078, 3.254, 6.557], [-0.01, 0.643, 7.417], [-0.004, 2.619, 7.431], [-6.462, 0.636, 7.472], [-6.457, 2.617, 7.477], [-3.243, 2.599, 7.463], [-3.255, 0.618, 7.499], [-0.023, 5.226, 9.243], [-6.434, 5.233, 9.314], [-0.028, 3.253, 9.324], [-3.296, 5.19, 9.341], [-3.25, 3.21, 9.355], [-6.402, 3.251, 9.379], [-8.106, 0.71, 10.11], [-1.641, 0.582, 10.218], [-8.1, 2.714, 10.238], [-1.635, 2.583, 10.312], [-4.874, 0.601, 10.389], [-4.825, 2.588, 10.41], [-8.143, 0.406, 12.227], [-1.409, 5.134, 12.268], [-5.021, 5.005, 12.453], [-0.313, 2.572, 12.635], [-3.197, 2.94, 12.619], [-7.216, 3.191, 12.69], [-5.43, 1.914, 14.304], [-2.945, 0.596, 14.346], [-8.331, 1.381, 14.78], [-2.798, 3.152, 15.585], [-7.664, 3.838, 15.676], [-0.58, 4.846, 15.592], [-5.137, 4.874, 15.934], [-5.162, 2.411, 17.256], [-0.309, 2.374, 17.042], [-7.568, 0.877, 17.439], [-2.752, 0.737, 17.269], [-5.184, 5.062, 18.801], [-0.306, 5.035, 18.57], [-7.614, 3.436, 18.743], [-2.739, 3.379, 18.686], [-7.576, 0.827, 20.28], [-2.751, 0.774, 20.107], [-5.193, 2.488, 20.237], [-0.318, 2.442, 20.039], [-7.552, 3.397, 21.826], [-2.81, 3.358, 21.659], [-5.205, 5.064, 21.753], [-0.266, 5.066, 21.498], [-5.138, 2.294, 23.249], [-0.326, 2.506, 22.902], [-7.7, 0.798, 23.23], [-2.652, 0.725, 22.914]]}, "structure_relaxed_in_r2scan": {"lattice_angstrom": [[0.0, 5.226, 0.0], [-9.716, 0.0, 0.0], [-3.416, -1.351, 39.991]], "species": ["In", "Au", "In", "Au", "Au", "Au", "Au", "Au", "Au", "In", "In", "In", "Zn", "O", "Zn", "Zn", "O", "O", "O", "O", "O", "Zn", "Zn", "Zn", "Zn", "O", "Zn", "O", "Zn", "O", "O", "O", "O", "Zn", "Zn", "Zn", "Zn", "O", "Zn", "O", "Zn", "O", "Zn", "O", "Zn", "O", "Zn", "O", "Zn", "O", "Zn", "O", "Zn", "O", "Zn", "O", "Zn", "O", "Zn", "O", "Zn", "O", "Zn", "O", "Zn", "O", "Zn", "O", "Zn", "O", "Zn", "O", "Zn", "O", "Zn", "O", "Zn", "O", "Zn", "O", "Zn", "O", "Zn", "O", "Zn", "Zn", "Zn", "O", "O", "O", "O", "Zn", "O", "Zn", "Zn", "O", "Zn", "Zn", "O", "Zn", "O", "O", "O", "O", "Zn", "Zn", "O", "Zn", "In", "In", "In", "Au", "Au", "Au", "Au", "Au", "Au", "In", "In", "Au", "Au", "Au", "Au", "Au", "Au", "In", "In", "Au", "Au", "Au", "Au", "Au", "Au", "In", "In", "Au", "Au", "Au", "Au", "Au", "Au"], "cartesian_positions_angstrom": [[-6.609, 1.054, -15.484], [-9.105, 4.822, -15.452], [-2.334, 0.718, -15.338], [-3.384, 3.372, -14.486], [-0.087, 2.271, -14.536], [-6.241, 3.628, -14.334], [-7.012, 0.485, -12.633], [-0.102, 0.207, -12.53], [-2.947, 0.275, -12.569], [-4.877, 2.222, -12.367], [-1.64, 2.883, -12.341], [-8.157, 3.019, -12.382], [-4.842, 5.191, -10.425], [-4.87, 3.212, -10.388], [-1.61, 5.236, -10.277], [-8.118, 0.047, -10.285], [-1.641, 3.207, -10.205], [-8.112, 3.25, -10.218], [-6.432, 0.596, -9.373], [-3.267, 0.584, -9.34], [-9.722, 0.618, -9.287], [-6.465, 2.583, -9.362], [-3.292, 2.566, -9.338], [-0.007, 2.597, -9.288], [-6.465, 5.202, -7.494], [-6.47, 3.219, -7.499], [-3.251, 5.195, -7.468], [-3.258, 3.214, -7.484], [-9.717, 5.203, -7.423], [-9.721, 3.228, -7.434], [-8.076, 0.617, -6.545], [-1.637, 0.615, -6.535], [-4.864, 0.613, -6.538], [-8.082, 2.598, -6.536], [-1.64, 2.594, -6.533], [-4.869, 2.59, -6.53], [-4.859, 0.0, -4.664], [-4.859, 3.245, -4.675], [-1.622, -0.001, -4.66], [-1.622, 3.246, -4.673], [-8.094, 0.002, -4.667], [-8.095, 3.247, -4.676], [-6.478, 2.62, -3.74], [-6.478, 0.64, -3.74], [-3.239, 2.62, -3.74], [-3.239, 0.64, -3.74], [0.0, 2.62, -3.74], [0.0, 0.64, -3.74], [-3.239, 0.008, -1.87], [-3.239, 3.253, -1.87], [0.0, 0.008, -1.87], [0.0, 3.253, -1.87], [-6.478, 0.008, -1.87], [-6.478, 3.253, -1.87], [-4.858, 2.62, -0.935], [-4.858, 0.64, -0.935], [-1.619, 2.62, -0.935], [-1.619, 0.64, -0.935], [-8.097, 2.62, -0.935], [-8.097, 0.64, -0.935], [-1.619, 0.008, 0.935], [-1.619, 3.253, 0.935], [-8.097, 0.008, 0.935], [-8.097, 3.253, 0.935], [-4.858, 0.008, 0.935], [-4.858, 3.253, 0.935], [-3.239, 2.62, 1.87], [-3.239, 0.64, 1.87], [0.0, 2.62, 1.87], [0.0, 0.64, 1.87], [-6.478, 2.62, 1.87], [-6.478, 0.64, 1.87], [0.0, 0.008, 3.74], [0.0, 3.253, 3.74], [-6.478, 0.008, 3.74], [-6.478, 3.253, 3.74], [-3.239, 0.008, 3.74], [-3.239, 3.253, 3.74], [-1.621, 2.618, 4.663], [-1.623, 0.639, 4.671], [-8.094, 2.626, 4.68], [-8.095, 0.644, 4.674], [-4.859, 2.619, 4.667], [-4.858, 0.639, 4.672], [-4.86, 5.225, 6.53], [-1.649, 5.229, 6.534], [-8.083, 5.238, 6.538], [-1.634, 3.25, 6.534], [-4.861, 3.248, 6.538], [-8.078, 3.254, 6.564], [-0.012, 0.65, 7.422], [-0.008, 2.626, 7.448], [-6.465, 0.642, 7.484], [-6.456, 2.624, 7.505], [-3.247, 2.606, 7.467], [-3.259, 0.625, 7.498], [-0.029, 5.257, 9.272], [-6.445, 5.253, 9.349], [-0.037, 3.275, 9.323], [-3.307, 5.214, 9.367], [-3.254, 3.235, 9.331], [-6.404, 3.263, 9.394], [-8.111, 0.73, 10.137], [-1.65, 0.623, 10.223], [-8.111, 2.729, 10.237], [-1.657, 2.623, 10.321], [-4.883, 0.641, 10.407], [-4.804, 2.622, 10.433], [-8.147, 0.46, 12.293], [-1.418, 5.214, 12.302], [-5.042, 4.994, 12.471], [-0.3, 2.654, 12.6], [-3.183, 2.941, 12.619], [-7.229, 3.209, 12.684], [-5.48, 1.965, 14.376], [-3.049, 0.546, 14.338], [-8.428, 1.398, 14.867], [-2.835, 3.089, 15.583], [-7.705, 3.899, 15.592], [-0.658, 4.733, 15.446], [-5.154, 4.837, 15.94], [-5.152, 2.366, 17.31], [-0.262, 2.385, 17.097], [-7.524, 0.782, 17.463], [-2.681, 0.756, 17.252], [-5.127, 5.005, 18.777], [-0.284, 4.998, 18.536], [-7.598, 3.369, 18.66], [-2.693, 3.381, 18.607], [-7.552, 0.765, 20.27], [-2.735, 0.751, 20.083], [-5.188, 2.424, 20.235], [-0.294, 2.395, 20.039], [-7.581, 3.358, 21.729], [-2.777, 3.331, 21.572], [-5.188, 4.996, 21.724], [-0.268, 5.05, 21.496], [-5.142, 2.302, 23.151], [-0.337, 2.493, 22.904], [-7.731, 0.765, 23.174], [-2.641, 0.688, 22.89]]}}], "notes_on_the_results": {"notes": ["at electron barriers under 0.37 eV the Fermi level is inside r²SCAN's own conduction band, whose electrons may hold the barrier up", "the search could add or remove atoms at the chemical potentials given, as if from a reservoir, and the interface energy includes what that gained; had the two crystals been their only source, with pure elements left over, the same cells would give 0.72 J/m², or less if those elements reacted in turn"]}, "run_times": ["structure search with the learned potential PET-MAD (141 atoms): 725 s on 16 vCPUs (AMD EPYC).", "r²SCAN relaxation in our DFT code (141 atoms): 291 s on 16 vCPUs (AMD EPYC).", "r²SCAN single point in our DFT code (141 atoms): 1,516 s on 16 vCPUs (Intel Xeon)."]}